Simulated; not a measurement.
{"formula": "C6H20N6O8Pt", "space_group": "P-1", "property": "spin–orbit splittings at the band edges", "method": {"name": "r²SCAN with spin–orbit coupling", "program": "dft", "known_error": "In our tests on 11 semiconductors with no atom heavier than tellurium, r²SCAN's split-off energies were typically 5% under the measured ones (in Carrier and Wei, arXiv:cond-mat/0403409), while its gaps are usually too narrow, and its spin splittings have had only one test against measurement (Sakano et al., arXiv:1205.3005)."}, "notes": ["The bands, and so the gap, were made self-consistent with spin–orbit coupling, with no atom moved.", "The crystal has an inversion, which with time reversal keeps every level twofold, so no band's spins are split.", "The remaining notes are on the crystal's structure and ground state.", "In a crystal of molecules, the gap in r²SCAN+rVV10 was typically 35 to 45% narrower than by G₀W₀ in our tests."], "values": {"r²SCAN_gap_without_the_coupling_eV": 3.58, "r²SCAN_gap_with_the_coupling_eV": 3.48, "valence_top_at": "Γ", "conduction_bottom_at": "Γ", "valence_spin_splitting_meV": 0, "valence_spin_splitting_coefficient_α_eV_Å": 0, "conduction_spin_splitting_meV": 0, "conduction_spin_splitting_coefficient_α_eV_Å": 0}, "structure": {"cell": {"a": 6.367, "b": 7.45, "c": 8.272, "alpha": 90.6, "beta": 106.67, "gamma": 101.63}, "sites": [["Pt", "1a", 0, 0, 0], ["C", "2i", 0.0133, 0.8112, 0.6842], ["C", "2i", 0.0883, 0.2608, 0.4951], ["C", "2i", 0.228, 0.7664, 0.7829], ["O", "2i", 0.1768, 0.5975, 0.2372], ["O", "2i", 0.2864, 0.0608, 0.348], ["O", "2i", 0.4516, 0.8148, 0.2154], ["O", "2i", 0.4761, 0.5296, 0.2003], ["N", "2i", 0.0849, 0.0911, 0.2439], ["N", "2i", 0.1915, 0.236, 0.9507], ["N", "2i", 0.3668, 0.6456, 0.2179], ["H", "2i", 0.0361, 0.6958, 0.4555], ["H", "2i", 0.0842, 0.3075, 0.8756], ["H", "2i", 0.1634, 0.1597, 0.5726], ["H", "2i", 0.2042, 0.6177, 0.7907], ["H", "2i", 0.2246, 0.3797, 0.5029], ["H", "2i", 0.284, 0.3205, 0.0564], ["H", "2i", 0.2904, 0.834, 0.9103], ["H", "2i", 0.3007, 0.2125, 0.887], ["H", "2i", 0.3249, 0.9617, 0.2876], ["H", "2i", 0.3531, 0.805, 0.7154]], "relaxed_in": "r²SCAN+rVV10", "starting_structure": "a measured one from the Crystallography Open Database"}, "ground_state": {"method": "r²SCAN+rVV10", "program": "dft", "energy_above_hull_meV_per_atom": 391, "magnetic_order": "none"}, "notes_on_the_results": {"notes": ["Without the coupling, neither edge is a threefold level that lies clear of the other bands, so no split-off energy is given."]}, "run_times": {"this_property": ["r²SCAN single point, 2 runs (41 atoms): 8 s (32 k-points) and 13 s (120 k-points) on 16 vCPUs (Intel Xeon).", "r²SCAN single point with band energies, 2 runs (41 atoms, 32 k-points): 10 s (bands at 14 k-points) and 21 s (bands at 116 k-points) on 16 vCPUs (Intel Xeon).", "r²SCAN+SOC single point with band energies (41 atoms, 32 k-points, with a search for the band edges over many further k-points): 15 s on 16 vCPUs (AMD EPYC).", "Together these used 18 vCPU-minutes."]}}